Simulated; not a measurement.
{"formula": "Cs2SnP2Se6", "space_group": "P2_1/c", "property": "Bader charges", "method": {"name": "r²SCAN+rVV10, with Bader's analysis of the density", "program": "our DFT code", "known_error": "In our tests on over 100 crystals, our DFT code's and VASP's mean charges of an element differed by 0.01 e in the median, and by about 0.3 e at most, in perchlorates, where our DFT code's match a calculation with all the electrons."}, "notes": ["Sites are numbered by element in the order of the structure's list, and are given only where an element's atoms differ by 0.05 e or more.", "A Bader charge is not an oxidation state: in a salt it's usually smaller, and in an alloy it also counts how the atoms share the space.", "Our own script averages the atoms' charges, and gives any maximum of the density on a bond between two like atoms of a non-metal or metalloid to those atoms.", "The values leave out spin–orbit coupling.", "The remaining notes are on the crystal's structure and ground state.", "The gap in r²SCAN+rVV10 is typically 20 to 30% too narrow, by our tests."], "values": {"mean_charges_e": {"Cs": 0.82, "Sn": 0.91, "P": 0.44, "Se": -0.57}, "charges_of_unlike_sites_e": {"Se1": -0.61, "Se2": -0.58, "Se3": -0.54, "Se4": -0.6, "Se5": -0.52, "Se6": -0.56}, "mean_basin_volumes_Å3": {"Cs": 39.4, "Sn": 29.3, "P": 14.6, "Se": 36.9}}, "structure": {"cell": {"a": 10.08, "b": 12.77, "c": 11.274, "beta": 94.26}, "sites": [["Cs", "4e", 0.1093, 0.1628, 0.1012], ["Cs", "4e", 0.3426, 0.6549, 0.8418], ["Sn", "4e", 0.2871, 0.0254, 0.7242], ["P", "4e", 0.0165, 0.0408, 0.4125], ["P", "4e", 0.4684, 0.5797, 0.4648], ["Se", "4e", -0.0038, 0.582, 0.7743], ["Se", "4e", 0.1532, 0.65, 0.1138], ["Se", "4e", 0.2073, 0.1163, 0.4279], ["Se", "4e", 0.2484, 0.564, 0.4421], ["Se", "4e", 0.4621, 0.1976, 0.91], ["Se", "4e", 0.4559, 0.0946, 0.2106]], "relaxed_in": "r²SCAN+rVV10", "starting_structure": "a measured one from the Crystallography Open Database"}, "ground_state": {"method": "r²SCAN+rVV10", "program": "our DFT code", "energy_above_hull_meV_per_atom": 0, "magnetic_order": "none"}, "run_times": {"this_property": ["Our DFT code, r²SCAN+rVV10 single point with Bader charges (44 atoms, 36 k-points): 53 s on 16 vCPUs (AMD EPYC)."]}}